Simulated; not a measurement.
{"formula": "Ta2BeP", "space_group": "P2_1/m", "property": "optical response and colour of a metal", "method": {"name": "r²SCAN", "program": "dft", "known_error": "In our tests on 21 metals, its reflectance near 633 nm missed the measured one by 4 percentage points in the median, but by 19 to 28 in copper, TiN and AuAl₂, and in an earlier test by 38 in VN."}, "notes": ["The spectrum is that of independent particles, without local fields or spin–orbit coupling. The free electrons' damping isn't calculated, but taken as 0.1 eV. The transitions between bands are smeared by 0.1 eV, and their lifetimes, which would smooth peaks and dips, are left out.", "A reflectance is a flat surface's at normal incidence, and the colour is that of its mirror reflection in daylight. They and ε are means over polarisations. The film is free-standing and has that mean ε, and the sunlight is AM1.5G. The sphere is far smaller than the wavelength, and a value for a range is a mean over photon energy.", "The lowest plasmon is taken as the first energy at which ε₁ rises through zero with an ε₂ under 2, or under 5 if that zero is sharp. The strongest peak of energy loss can lie far higher. Over 8 eV ε₁ often grazes zero, so the plasmon can be many eV wide, and another zero could have counted. Its energy hasn't been tested against measurement."], "values": {"unscreened_plasma_energy_of_free_electrons_eV": 5.03, "least_unscreened_plasma_energy_over_polarisations_eV": 4.12, "polarisation_of_plasmon_and_onset": "in the direction in which the crystal conducts best", "lowest_plasmon_eV": 22.17, "interband_onset_eV": null, "reflectance_percent": {"450 nm": 51, "550 nm": 53, "633 nm": 52, "650 nm": 52}, "permittivity_at_633_nm": {"ε1": 3.2, "ε2": 20}, "interband_ε2": {"0.5 eV": 64, "0.75 eV": 32, "1 eV": 28, "1.25 eV": 28, "1.5 eV": 22, "2 eV": 20, "3 eV": 15, "5 eV": 12}, "colour_CIELAB": {"L*": 78, "a*": -1, "b*": 2, "C*": 2}, "sunlight_absorbed_by_an_opaque_piece_percent": 41, "daylight_through_a_10_nm_film_percent": 22, "width_of_hyperbolic_range_eV": 0.0, "absorption_of_a_small_sphere_in_water_um2_per_um3": {"400 to 700 nm": 14, "700 to 1350 nm": 5.6}, "mean_interband_ε2_from_800_to_2500_nm": 32}, "structure": {"cell": {"a": 4.853, "b": 3.441, "c": 6.833, "beta": 110.44}, "sites": [["Ta", "2e", 0.2029, 0.25, 0.4295], ["Ta", "2e", 0.2068, 0.25, 0.9245], ["Be", "2e", 0.6459, 0.25, 0.2857], ["P", "2e", 0.6367, 0.25, 0.7831]], "relaxed_in": "r²SCAN", "starting_structure": "a calculated one from the Alexandria database"}, "ground_state": {"method": "r²SCAN", "program": "dft", "energy_above_hull_meV_per_atom": 0, "magnetic_order": "none"}, "notes_on_the_results": {"notes": ["The free electrons' plasma energy is 5.03 eV (5.5 nearly perpendicular to the bc plane, 5.4 along b and 4.1 at 3° from c). The plasmon is given for light polarised in the direction in which the crystal conducts best. That polarisation's ε₁ first rises through zero at 1.61 eV, but with an ε₂ of 16 that is too damped to count as a plasmon. The lowest zero that is sharp, or has little loss, is the plasmon at 22.17 eV.", "For light polarised in the direction in which the crystal conducts best, the ε₂ of the transitions between bands is already over 1 at 0.3 eV, the lowest energy that is looked at, so no onset is given. A clear window, in which it stays under 1 just above the plasmon, is looked for only where the plasmon lies under 5 eV.", "At 633 nm, by axis, ε is −3.5 + 21i along b, 5.0 + 17i at 38° from a and 8.1 + 23i at 17° from c. Depending on the polarisation, the reflectance runs from 47 to 58%, a contrast of 11 points.", "The absorption of a small sphere of it in water has no strong, clear peak between 0.5 and 5 eV, but rises to 40 μm² per μm³ by 5 eV. The sphere's plasmon needs ε₁ near −3.5 and a small ε₂.", "From 5.05 eV to 8 eV, the highest that is looked at, ε₁ is negative for one polarisation and positive for another, and that is the widest of several such stretches. But to count as hyperbolic it has to be larger in size than ε₂ in both, and no such range is 0.05 eV wide. Within that stretch it comes nearest at 6.53 eV, where ε is −1.8 + 9.0i along c and 2.0 + 9.7i perpendicular to the bc plane."]}, "run_times": {"this_property": ["r²SCAN single point with independent-particle optics (8 atoms, 560 k-points, 280-point k-mesh for the optics, 89 bands, k·p interpolation between the k-points): 35 s on 4 vCPUs (AMD EPYC)."]}}